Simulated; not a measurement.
{"material": "Pnma NiSi(011) on R-3m As(0001)", "family": "joints between two conductors", "design": {"substrate": "As", "film": "NiSi", "fit": 1}, "method": "One abrupt interface between two stoichiometric slabs in vacuum, at 0 K, with the film strained to the substrate. Indices are on the axes of each space group's standard setting. Each crystal was relaxed beforehand in r²SCAN+rVV10 in VASP. The learned potential PET-MAD ranked its faces and endings, and with D3 chose the arrangement, and but for magnetic metals and some other magnets set the film's thinning and inner displacements and each slab's far face, which DFT holds as they are. r²SCAN+rVV10 in our DFT code (PAW, 480 eV, dipole correction) relaxed up to 6 Å on each side of the interface, and the same atoms of each slab alone, for up to three pairs of endings. The values are those of the pair with the highest work of separation less the cost of its two cuts, which is the potential's less what the bare slabs gain in DFT.", "check_against_measurements": {"summary": "The works were compared with published values for 30 pairs. The 6 pairs of solid elements, whose values rest on estimated surface energies, were 0.27 J/m² off (root mean square), but the 24 of a metal on a carbide, nitride or boride, mostly measured as liquid drops and then raised by 28% (the median by which the solid metals' calculated surface energies exceed their liquids' measured surface tensions), were 1.3 J/m² too high on average, and their differences hardly beat predicting none (1.15 against 1.26 J/m²). The work functions of 41 faces, nearly all of elements, were 0.31 eV off, and 0.11 eV too low on average. Works between other compounds, and the distance, are unchecked. About a fifth of the library was added after this comparison: most of its magnets, ordered alloys and semimetals, every crystal of over 24 atoms, and those with Pr, Nd or a noble gas.", "properties": {"work of separation": {"bar": "missed, with an error in a change of 1.18 J/m², against a bar of 0.45 and 1.44 for predicting no change", "least_change_taken_as_resolved": "1.45 J/m²"}, "contact potential": {"bar": "missed, with an error in a change of 0.41 eV, against a bar of 0.30 and 0.82 for predicting no change", "least_change_taken_as_resolved": "0.45 eV"}}}, "warnings": ["Nothing tests how far the two crystals would react in time, or whether this interface could be grown. Other faces, endings or oxygen contents can give very different values."], "caution": "Some of these results are doubtful; see the notes after them.", "substrate": {"formula": "As", "space_group": "R-3m", "lattice_lengths_A": [3.765, 3.765, 10.711], "face": "(0001)", "cells_in_the_ending": 1, "outer_planes_before_relaxing": "As, As at 1.3 Å", "bare_work_function_eV": 4.44}, "film": {"formula": "NiSi", "space_group": "Pnma", "lattice_lengths_A": [5.109, 3.329, 5.567], "face": "(011)", "cells_in_the_ending": 1, "outer_planes_before_relaxing": "Si₂, Ni₂ at 0.8 Å, Ni₂ at 1.1 Å, Si₂ at 1.9 Å", "on_the_relaxed_bare_face": "each element's outermost atom lies at a depth of 0.0 Å for Si and 0.8 Å for Ni", "note": "The lattice lengths are the unstrained crystal's, and the bare levels the strained film's.", "bare_work_function_eV": 4.78}, "fit": "3 cells of NiSi(011) on 8 of As(0001), with [01-1] along [10-10], in 98.2 Å² and 184 atoms; the film is strained by +0.5% and −1.7% in the plane and +0.9% along its normal", "values": {"work_of_separation_J_per_m2": 1.05, "shortest_distance_across_A": 2.28, "contact_potential_eV": 0.34}, "standard_errors": {}, "definitions": {"work_of_separation_J_per_m2": "The energy to part the interface into two relaxed slabs, with the film still strained.", "shortest_distance_across_A": "The shortest distance between an atom of the substrate and one of the film.", "contact_potential_eV": "The film's work function less the substrate's, on the bare faces that join."}, "search": ["the learned potential PET-MAD, with D3's dispersion, relaxed 32 placings, and has a work of separation of 1.18 J/m² for this one", "As ends, before relaxing and in one cell of its face, in As, As at 1.3 Å", "NiSi ends, before relaxing and in one cell of its face, in Si₂, Ni₂ at 0.8 Å, Ni₂ at 1.1 Å, Si₂ at 1.9 Å"], "other_endings": [], "bonding": "shortest distance across 2.28 Å (Ni–As, the film's atom first); contacts within 1.17 times their covalent radii and 0.7 Å of both atoms' shortest: Ni–As 6.1 per nm² at 2.28–2.83 Å, Si–As 7.1 per nm² at 2.37–2.52 Å", "structure": {"cell_A": [[0.0, 6.522, 0.0], [-15.061, 0.0, 0.0], [0.0, 0.0, 40.32]], "symbols": "As As As As As As As As As As As As As As As As As As As As As As As As As As As As As As As As As As As As As As As As As As As As As As As As As As As As As As As As As As As As As As As As Si Si Ni Ni Ni Ni Si Si Si Si Ni Ni Ni Ni Si Si Si Si Ni Ni Ni Ni Si Si Si Si Ni Ni Ni Ni Si Si Si Si Ni Ni Ni Ni Si Si Si Si Ni Ni Ni Ni Si Si Si Si Ni Ni Ni Ni Si Si Si Si Ni Ni Ni Ni Si Si Si Si Ni Ni Ni Ni Si Si Si Si Ni Ni Ni Ni Si Si Si Si Ni Ni Ni Ni Si Si Si Si Ni Ni Ni Ni Si Si Si Si Ni Ni Ni Ni Si Si Si Si Ni Ni Ni Ni Si Si Si Si Ni Ni Ni Ni Si Si", "substrate_atoms": 64, "positions_from_the_learned_potential_A": [[-7.53, 0.0, 6.57], [-9.41, 1.09, 7.86], [-11.3, 2.17, 10.16], [-7.53, 0.0, 11.44], [-9.41, 1.09, 13.73], [-11.22, 2.22, 15.08], [-7.57, 6.31, 17.52], [-9.49, 1.17, 18.32], [-9.41, 3.26, 6.57], [-11.29, 4.35, 7.86], [-13.18, 5.44, 10.16], [-9.41, 3.26, 11.44], [-11.3, 4.35, 13.73], [-13.19, 5.47, 15.01], [-9.42, 3.42, 17.2], [-11.22, 4.53, 18.56], [-3.76, 0.0, 6.57], [-5.64, 1.09, 7.86], [-7.53, 2.17, 10.16], [-3.77, 0.0, 11.44], [-5.65, 1.09, 13.73], [-7.54, 2.16, 15.01], [-3.61, 0.23, 17.43], [-5.69, 1.15, 18.36], [-5.64, 3.26, 6.57], [-7.53, 4.35, 7.86], [-9.41, 5.44, 10.16], [-5.65, 3.26, 11.44], [-7.53, 4.35, 13.73], [-9.46, 5.43, 15.04], [-5.89, 3.46, 17.44], [-7.26, 4.64, 19.41], [-15.06, 0.0, 6.57], [-1.88, 1.09, 7.86], [-3.76, 2.17, 10.16], [-0.0, 0.0, 11.44], [-1.88, 1.09, 13.73], [-3.78, 2.17, 15.03], [-14.91, 0.26, 17.98], [-2.32, 1.52, 19.48], [-1.88, 3.26, 6.57], [-3.76, 4.35, 7.86], [-5.65, 5.44, 10.16], [-1.88, 3.26, 11.44], [-3.77, 4.35, 13.73], [-5.63, 5.43, 15.03], [-1.85, 3.13, 17.59], [-3.8, 4.44, 18.37], [-11.29, 0.0, 6.57], [-13.17, 1.09, 7.86], [-15.06, 2.17, 10.16], [-11.3, 0.0, 11.44], [-13.18, 1.09, 13.73], [-15.03, 2.17, 15.01], [-11.29, 0.05, 17.1], [-12.84, 1.31, 18.8], [-13.17, 3.26, 6.57], [-15.06, 4.35, 7.86], [-1.88, 5.44, 10.16], [-13.18, 3.26, 11.44], [-0.0, 4.35, 13.73], [-1.88, 5.43, 15.02], [-12.96, 3.24, 17.2], [-14.82, 4.34, 18.36], [-2.66, 3.88, 33.74], [-1.85, 0.61, 33.75], [-3.52, 5.84, 33.01], [-6.01, 2.57, 33.01], [-3.45, 1.95, 32.77], [-1.07, 5.21, 32.77], [-4.43, 3.89, 32.05], [-5.11, 0.63, 32.05], [-2.59, 5.42, 31.01], [-1.93, 2.16, 31.01], [-3.57, 0.83, 30.24], [-5.97, 4.09, 30.25], [-3.48, 3.54, 29.92], [-1.03, 0.28, 29.92], [-4.42, 5.47, 29.13], [-5.12, 2.21, 29.12], [-2.61, 0.59, 28.18], [-1.91, 3.85, 28.18], [-3.55, 2.54, 27.39], [-5.98, 5.79, 27.39], [-3.47, 5.22, 27.05], [-1.04, 1.96, 27.04], [-4.41, 0.64, 26.26], [-5.12, 3.91, 26.25], [-2.6, 2.3, 25.31], [-1.9, 5.56, 25.32], [-3.54, 4.24, 24.53], [-5.99, 0.97, 24.54], [-3.47, 0.4, 24.23], [-1.03, 3.67, 24.16], [-4.41, 2.34, 23.46], [-5.13, 5.6, 23.44], [-2.62, 3.94, 22.43], [-1.92, 0.68, 22.46], [-3.61, 5.92, 21.74], [-5.93, 2.66, 21.74], [-3.52, 2.06, 21.36], [-1.08, 5.27, 21.5], [-4.34, 4.04, 20.68], [-5.21, 0.78, 20.68], [-7.68, 3.88, 33.74], [-6.87, 0.61, 33.75], [-8.54, 5.84, 33.01], [-11.03, 2.57, 33.01], [-8.47, 1.95, 32.77], [-6.09, 5.21, 32.77], [-9.45, 3.89, 32.05], [-10.13, 0.63, 32.05], [-7.61, 5.42, 31.01], [-6.95, 2.16, 31.01], [-8.59, 0.83, 30.24], [-10.99, 4.09, 30.25], [-8.5, 3.54, 29.92], [-6.05, 0.28, 29.92], [-9.44, 5.47, 29.13], [-10.14, 2.21, 29.12], [-7.63, 0.59, 28.18], [-6.93, 3.85, 28.18], [-8.57, 2.54, 27.39], [-11.0, 5.79, 27.39], [-8.49, 5.22, 27.05], [-6.06, 1.96, 27.04], [-9.43, 0.64, 26.26], [-10.14, 3.91, 26.25], [-7.64, 2.3, 25.32], [-6.94, 5.56, 25.32], [-8.59, 4.26, 24.54], [-11.02, 0.95, 24.46], [-8.51, 0.42, 24.17], [-6.07, 3.66, 24.24], [-9.47, 2.37, 23.48], [-10.16, 5.59, 23.33], [-7.58, 3.97, 22.51], [-6.89, 0.68, 22.44], [-8.55, 5.89, 21.69], [-10.92, 2.6, 21.65], [-8.44, 2.0, 21.54], [-6.05, 5.3, 21.32], [-9.25, 3.92, 20.7], [-10.05, 0.73, 20.64], [-12.7, 3.88, 33.74], [-11.89, 0.61, 33.75], [-13.56, 5.84, 33.01], [-0.99, 2.57, 33.01], [-13.49, 1.95, 32.77], [-11.11, 5.21, 32.77], [-14.47, 3.89, 32.05], [-0.09, 0.63, 32.05], [-12.63, 5.42, 31.01], [-11.97, 2.16, 31.01], [-13.61, 0.83, 30.24], [-0.95, 4.09, 30.25], [-13.52, 3.54, 29.92], [-11.07, 0.28, 29.92], [-14.46, 5.47, 29.13], [-0.1, 2.21, 29.12], [-12.65, 0.59, 28.18], [-11.95, 3.85, 28.18], [-13.59, 2.54, 27.39], [-0.96, 5.79, 27.39], [-13.51, 5.22, 27.05], [-11.08, 1.96, 27.04], [-14.45, 0.64, 26.26], [-0.1, 3.91, 26.25], [-12.66, 2.29, 25.29], [-11.96, 5.54, 25.29], [-13.58, 4.21, 24.44], [-0.95, 0.99, 24.52], [-13.49, 0.41, 24.18], [-11.12, 3.67, 24.18], [-14.45, 2.32, 23.32], [-0.08, 5.63, 23.47], [-12.6, 3.92, 22.29], [-11.98, 0.66, 22.31], [-13.66, 5.86, 21.69], [-0.99, 2.59, 21.62], [-13.56, 1.96, 21.2], [-11.02, 5.24, 21.15], [-14.51, 3.97, 20.67], [-0.22, 0.58, 20.4]], "relaxed_positions_A": [[-7.53, 0.0, 6.57], [-9.41, 1.09, 7.86], [-11.3, 2.17, 10.16], [-7.53, 0.0, 11.44], [-9.41, 1.09, 13.73], [-11.24, 2.19, 15.04], [-7.56, 6.35, 17.5], [-9.49, 1.16, 18.28], [-9.41, 3.26, 6.57], [-11.29, 4.35, 7.86], [-13.18, 5.44, 10.16], [-9.41, 3.26, 11.44], [-11.3, 4.35, 13.73], [-13.18, 5.44, 15.0], [-9.39, 3.42, 17.24], [-11.24, 4.51, 18.51], [-3.76, 0.0, 6.57], [-5.64, 1.09, 7.86], [-7.53, 2.17, 10.16], [-3.77, 0.0, 11.44], [-5.65, 1.09, 13.73], [-7.54, 2.18, 15.0], [-3.62, 0.24, 17.44], [-5.68, 1.17, 18.38], [-5.64, 3.26, 6.57], [-7.53, 4.35, 7.86], [-9.41, 5.44, 10.16], [-5.65, 3.26, 11.44], [-7.53, 4.35, 13.73], [-9.47, 5.45, 15.05], [-5.83, 3.49, 17.43], [-7.27, 4.7, 19.45], [-15.06, 0.0, 6.57], [-1.88, 1.09, 7.86], [-3.76, 2.17, 10.16], [0.0, 0.0, 11.44], [-1.88, 1.09, 13.73], [-3.78, 2.17, 15.02], [-14.88, 0.26, 17.95], [-2.32, 1.53, 19.54], [-1.88, 3.26, 6.57], [-3.76, 4.35, 7.86], [-5.65, 5.44, 10.16], [-1.88, 3.26, 11.44], [-3.77, 4.35, 13.73], [-5.64, 5.43, 15.01], [-1.84, 3.12, 17.55], [-3.76, 4.44, 18.4], [-11.29, 0.0, 6.57], [-13.17, 1.09, 7.86], [-15.06, 2.17, 10.16], [-11.3, 0.0, 11.44], [-13.18, 1.09, 13.73], [-15.04, 2.18, 15.01], [-11.28, 0.02, 17.05], [-12.84, 1.27, 18.89], [-13.17, 3.26, 6.57], [-15.06, 4.35, 7.86], [-1.88, 5.44, 10.16], [-13.18, 3.26, 11.44], [0.0, 4.35, 13.73], [-1.89, 5.43, 15.02], [-13.0, 3.19, 17.26], [-14.84, 4.35, 18.36], [-2.67, 3.86, 33.79], [-1.86, 0.6, 33.79], [-3.53, 5.82, 33.05], [-6.03, 2.56, 33.05], [-3.46, 1.93, 32.81], [-1.08, 5.2, 32.81], [-4.44, 3.87, 32.1], [-5.12, 0.62, 32.1], [-2.6, 5.41, 31.05], [-1.94, 2.14, 31.05], [-3.58, 0.82, 30.29], [-5.98, 4.08, 30.29], [-3.49, 3.52, 29.96], [-1.05, 0.26, 29.96], [-4.43, 5.45, 29.17], [-5.13, 2.19, 29.17], [-2.62, 0.57, 28.22], [-1.92, 3.83, 28.23], [-3.57, 2.52, 27.43], [-5.99, 5.78, 27.44], [-3.49, 5.2, 27.09], [-1.05, 1.94, 27.09], [-4.42, 0.63, 26.3], [-5.14, 3.89, 26.3], [-2.61, 2.3, 25.35], [-1.91, 5.56, 25.35], [-3.56, 4.24, 24.57], [-6.0, 0.97, 24.57], [-3.48, 0.4, 24.24], [-1.04, 3.66, 24.22], [-4.43, 2.34, 23.49], [-5.13, 5.6, 23.47], [-2.61, 3.98, 22.47], [-1.91, 0.69, 22.48], [-3.62, 5.95, 21.75], [-5.94, 2.68, 21.75], [-3.52, 2.06, 21.41], [-1.08, 5.29, 21.5], [-4.33, 4.06, 20.71], [-5.22, 0.79, 20.7], [-7.7, 3.86, 33.79], [-6.88, 0.6, 33.79], [-8.56, 5.82, 33.05], [-11.05, 2.56, 33.05], [-8.48, 1.93, 32.81], [-6.1, 5.2, 32.81], [-9.46, 3.87, 32.1], [-10.14, 0.62, 32.1], [-7.62, 5.41, 31.05], [-6.96, 2.14, 31.05], [-8.6, 0.82, 30.29], [-11.0, 4.08, 30.29], [-8.51, 3.52, 29.96], [-6.07, 0.26, 29.96], [-9.45, 5.45, 29.17], [-10.15, 2.19, 29.17], [-7.64, 0.57, 28.22], [-6.94, 3.83, 28.23], [-8.59, 2.52, 27.43], [-11.01, 5.78, 27.44], [-8.51, 5.2, 27.09], [-6.07, 1.94, 27.09], [-9.44, 0.63, 26.3], [-10.16, 3.89, 26.3], [-7.66, 2.3, 25.35], [-6.95, 5.56, 25.35], [-8.6, 4.25, 24.58], [-11.03, 0.96, 24.48], [-8.52, 0.4, 24.21], [-6.08, 3.66, 24.25], [-9.47, 2.35, 23.48], [-10.16, 5.6, 23.36], [-7.61, 3.97, 22.52], [-6.92, 0.71, 22.47], [-8.56, 5.91, 21.67], [-10.93, 2.61, 21.66], [-8.46, 2.02, 21.53], [-6.06, 5.32, 21.36], [-9.27, 3.93, 20.68], [-10.07, 0.75, 20.61], [-12.72, 3.86, 33.79], [-11.9, 0.6, 33.79], [-13.58, 5.82, 33.05], [-1.01, 2.56, 33.05], [-13.5, 1.93, 32.81], [-11.12, 5.2, 32.81], [-14.48, 3.87, 32.1], [-0.1, 0.62, 32.1], [-12.64, 5.41, 31.05], [-11.98, 2.14, 31.05], [-13.62, 0.82, 30.29], [-0.96, 4.08, 30.29], [-13.53, 3.52, 29.96], [-11.09, 0.26, 29.96], [-14.47, 5.45, 29.17], [-0.11, 2.19, 29.17], [-12.66, 0.57, 28.22], [-11.96, 3.83, 28.23], [-13.61, 2.52, 27.43], [-0.97, 5.78, 27.44], [-13.53, 5.2, 27.09], [-11.09, 1.94, 27.09], [-14.47, 0.63, 26.3], [-0.11, 3.89, 26.3], [-12.67, 2.29, 25.31], [-11.96, 5.55, 25.32], [-13.59, 4.23, 24.47], [-0.96, 0.99, 24.57], [-13.51, 0.41, 24.2], [-11.11, 3.67, 24.19], [-14.47, 2.33, 23.35], [-0.1, 5.61, 23.48], [-12.63, 3.92, 22.3], [-11.98, 0.66, 22.31], [-13.68, 5.86, 21.68], [-1.02, 2.61, 21.64], [-13.6, 1.96, 21.24], [-11.03, 5.25, 21.21], [-14.53, 3.97, 20.68], [-0.22, 0.6, 20.41]], "largest_force_eV_per_A": 0.079}, "notes_on_the_results": {"warnings": ["As has few states at its Fermi level, which its faces, strain or doping can therefore move, and it's calculated without spin–orbit coupling."]}, "run_times": ["structure search with the learned potential PET-MAD and D3 (184 atoms): 277 s on 16 vCPUs (AMD EPYC).", "r²SCAN+rVV10 relaxation of a slab in our DFT code, 3 runs (64 to 184 atoms): 47 to 1,089 s each on 16 vCPUs (AMD EPYC).", "r²SCAN+rVV10 single point of a slab in our DFT code, 2 runs (120 to 184 atoms): 292 to 717 s each on 60 vCPUs (Intel Xeon).", "r²SCAN+rVV10 single point of a slab in our DFT code (64 atoms): 122 s on 16 vCPUs (AMD EPYC)."]}